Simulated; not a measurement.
{"formula": "SrPaMo2O8", "space_group": "I-4", "property": "orbital make-up of the electronic states", "method": {"name": "r²SCAN+U (U = 2.7 eV on Mo), with Löwdin's projections of the states", "program": "our DFT code", "known_error": "In our tests on eleven compounds of Cr to Ni, VASP's U, which acts on other orbitals than our DFT code's, gave the d states 1 to 9 points more of the valence edge, in one made the lowest empty state another band's, and moved the d states' centre up by up to 0.4 eV and the anion's p down by up to 0.6 in the five where those were compared, while another choice of orbitals often changes a share by 10 to 60% of itself."}, "notes": ["Our DFT code projects the states on free atoms' orbitals, made orthogonal by Löwdin's method, and our own script averages over energy, so counts and shares are approximate.", "A shell's centre is the mean energy of the middle 80% of its filled states, over all its element's atoms, and its marks are the means around their 10% and 90% points. Its count includes its share of the bonds, so a formally empty shell has one too.", "What a shell has below the lowest energy that is counted, as in the 2s bands of N, O and F, is left out, so its count can be short.", "Energies are from the valence-band top, and states are counted down to −12 eV. A shell may have gaps between its marks, so its centre is a mean and needn't be a level. Weight in a distant band can pull a mark far out, and the centre too.", "The U lowers the filled states of the shell that it acts on and raises the empty ones, so these figures depend on its size.", "In reality the 5f states of Pa are much changed by spin–orbit coupling and by correlation, which are left out, so their figures are only a rough guide.", "The shares of the highest filled and the lowest empty state are means over any states that are degenerate with them. Those within 0.3 eV can differ, since a flatter band nearby can outweigh that state.", "The rest of the states lies in shells that aren't named, such as most elements' outer s, or in no orbital, as between the atoms. Most metals' empty p shells aren't projected on, so their neighbours' counts and shares take in part of that weight.", "The empty d shell of Sr is projected on for the shares, and not for the counts.", "The d shells of Sr and Pa are wide enough to take in part of the neighbours' states, so their weight in the filled states can be too high.", "The remaining notes are on the crystal's structure and ground state.", "Few compounds of Pa have been made, so a missing competing phase is likelier than usual.", "The gap in r²SCAN+U may be too narrow, but a U on Mo or W can also open a gap in a crystal that is really a metal.", "r²SCAN+U can choose the wrong magnetic order, or give one to a crystal that really has none."], "caution": "The crystal's structure or ground state is in some doubt; see the notes after the results.", "structure": {"cell": {"a": 5.29, "c": 11.297}, "sites": [["Sr", "2a", 0, 0, 0], ["Pa", "2c", 0, 0.5, 0.25], ["Mo", "2b", 0, 0, 0.5], ["Mo", "2d", 0, 0.5, 0.75], ["O", "8g", 0.1639, 0.2455, 0.4123], ["O", "8g", 0.1972, 0.7592, 0.8274]], "relaxed_in": "r²SCAN+U (U = 2.7 eV on Mo)", "starting_structure": "a calculated one from the Alexandria database"}, "values": {"filled_shells": {"Pa 6d": {"electrons_per_atom": 1.5, "centre_eV": -5.53, "lower_mark_eV": -6.7, "upper_mark_eV": -3.1}, "Pa 5f": {"electrons_per_atom": 1.4, "centre_eV": -3.67, "lower_mark_eV": -5.6, "upper_mark_eV": -0.3}, "Mo 4d": {"electrons_per_atom": 3.6, "centre_eV": -4.91, "lower_mark_eV": -6.6, "upper_mark_eV": -0.5}, "O 2p": {"electrons_per_atom": 4.8, "centre_eV": -4.35, "lower_mark_eV": -6.3, "upper_mark_eV": -2.6}}, "shares_within_0.3_eV_of_the_valence_band_top_percent": {"Mo 4d": 45, "O 2p": 38, "Pa 5f": 11, "Pa 6d": 2, "Sr 4d": 1, "the rest": 3}, "shares_within_0.3_eV_of_the_conduction_band_bottom_percent": {"Mo 4d": 42, "Pa 5f": 35, "O 2p": 18, "Pa 6d": 2, "Sr 4d": 1, "the rest": 3}, "shares_of_the_highest_filled_state_percent": {"Mo 4d": 44, "O 2p": 39, "Pa 5f": 9, "Pa 6d": 2, "Sr 4d": 1, "the rest": 4}, "shares_of_the_lowest_empty_state_percent": {"Pa 5f": 47, "Mo 4d": 36, "O 2p": 11, "Sr 4d": 2, "Pa 6d": 2, "the rest": 3}, "other_spins_edge_below_the_valence_band_top_eV": 2.26, "other_spins_edge_above_the_conduction_band_bottom_eV": 0.33, "top_and_bottom_have_opposite_spins": false}, "ground_state": {"method": "r²SCAN+U", "program": "our DFT code", "energy_above_hull_meV_per_atom": 177, "magnetic_order": "ferromagnetic"}, "notes_on_the_results": {"notes": ["The remaining notes are on the crystal's structure and ground state.", "The electrons with a U may settle in several states, and this is the lowest that a search found in this cell."]}, "run_times": {"this_property": ["Our DFT code, r²SCAN+U single point with density of states, 2 runs (12 atoms, 6×6×6 k-mesh, 12×12×12 k-mesh for the density of states, spin-polarised): 81 s to 2.0 min each on 16 vCPUs (Intel Xeon).", "Of these, the runs added for the analysis of the shells (methods run: r²SCAN+U) used 22 vCPU-minutes.", "Of these, the runs added for the analysis of the band edges (methods run: r²SCAN+U) used 32 vCPU-minutes.", "A calculation may also rest on runs that weren't added for it."]}}